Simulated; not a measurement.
{"fragment": "SiSiSi", "formula": "Si3", "face": "Ru(10-15)", "about": "Part of a survey of atoms and small clusters of C, B, Si and P, some with N or O, which a precursor or co-reactant might leave in the thermal atomic layer deposition of Ru on itself. The slab was cut from the crystal at rev-vdW-DF2's lattice (a = 2.711, c = 4.276 Å), and is 7.2 Å thick, with its lowest 50% of atoms held. It has narrow (0001) terraces, between steps of both close-packed sorts. In rev-vdW-DF2's tests of this slab with Cl, CO and an adatom, a finer k-mesh than the energies' moved an energy of adsorption by up to 0.01 eV (0.6%), a wider cell (where the site was the same) by 0.01 eV (0.6%), and more held layers by 0.13 eV (7.0%), where the percentages are of those energies' mean size.", "method": "Plane-wave PAW DFT. rev-vdW-DF2 made the structures and vibrations, from starts that learned potentials proposed, and r²SCAN+rVV10, optB88-vdW and RPBE are single points on those structures. optB88-vdW is close kin to rev-vdW-DF2, so their agreement shows little, and RPBE has no dispersion, so it binds large fragments too weakly. A star marks what is adsorbed. Each fragment is alone in its cell on a clean face, where a film that grows is crowded and rough. Energies are electronic, with no zero-point energy unless they say so. The slab is Ru80, with its lowest 40 atoms held, in a cell of 1.35 nm² by 22.5 Å, with a dipole correction. Its k-mesh is 2×2 shifted for structures and 3×3 for energies, which are extrapolated from a Gaussian smearing of 0.2 eV. Each energy had a search for lower electronic states. rev-vdW-DF2's also tested for a magnet, and the other methods have spin only where it found one. Free molecules and solids were relaxed in rev-vdW-DF2 too, in cells and meshes of their own, and each method has one cutoff for them and the slab. Atoms count as bonded within 1.22 times the sum of their covalent radii plus 0.1 Å, and hollows of different stacking aren't told apart. Wavenumbers are with the slab held still, so by the reduced mass the stretch of a bond to one of its atoms is too low, by up to about half where that atom is much the lighter.", "search": "The learned potential PET-MAD relaxed 112 starts, which were made by docking it at random sites. It then tried 64 changes to the lowest. Another learned potential relaxed 144 more starts. DFT relaxed 2 of the proposed structures.", "known_errors": ["Against 9 binding energies of H, O and small molecules on Ru, Rh and Ir, derived from measurements, the mean absolute error was 0.33 eV (29% of the mean size) in rev-vdW-DF2, 0.49 (43%) in r²SCAN+rVV10, 0.33 (29%) in optB88-vdW and 0.29 (25%) in RPBE. In rev-vdW-DF2, all of them were too strong. RPBE's error is mostly that of NH₃ and two alkanes, which it binds too weakly or not at all. In rev-vdW-DF2, 7 differences between them of over 0.2 eV (0.61 on average) were 25% off, and 100% had the right sign. So rev-vdW-DF2 missed our pass mark (0.2 eV and 25%, with differences under 50% off and 85% right in sign). Trends between faces are barely tested. No measured case had a halogen, a precursor or a large ligand, or was on Mo or a compound.", "No measured case had B, Si, P, a bare cluster or a C–C scission, and the error in an energy of formation grows with each atom.", "A random 75 early fragments were searched again, about three times as hard and from another seed. In rev-vdW-DF2 that found a state over 0.1 eV lower (3% of a mean formation energy) in 6 of them, by at most 0.8 eV. The larger ones among them had had about 50 to 65 starts on PET-MAD, where later ones have 112."], "first_starts_that_became_something_else_on_PET-MAD": {"Si2* + Si*": 29, "cyclo[SiSiSi]*": 24, "3 Si*": 4}, "formation_energy_eV": {"reaction": "3 SiH4(g) → SiSiSi* + 6 H2(g)", "rev-vdW-DF2": -6.49, "r²SCAN+rVV10": -6.79, "optB88-vdW": -5.88, "RPBE": -5.44, "range": "1.35 eV, 22% of their mean size (0.91 eV without RPBE)", "signs": "agree"}, "formation_energy_per_atom_eV": {"rev-vdW-DF2": -2.16, "r²SCAN+rVV10": -2.26, "optB88-vdW": -1.96, "RPBE": -1.81}, "in_rev-vdW-DF2": {"bonded": "Si to 5 Ru (×3)", "bonds_to_the_slab_Å": {"Si1–Ru(s)": [2.4, 2.51, 2.51, 2.57, 2.6], "Si2–Ru(s)": [2.48, 2.48, 2.56, 2.56, 2.57], "Si3–Ru(s)": [2.4, 2.51, 2.51, 2.57, 2.6]}, "own_bonds_Å": {"Si1–Si2": 2.82, "Si2–Si3": 2.82}, "bader_charge_e": 0.87, "bader_charges_e": {"Si1": 0.29, "Si2": 0.28, "Si3": 0.29}, "work_function_eV": {"clean": 4.87, "with_it": 5.0}, "d_band_centre_of_the_bonded_atoms_when_clean_eV": -1.46, "largest_move_of_a_slab_atom_Å": 0.13, "wavenumbers_cm-1": "193 209 216 221 224 242 263 284 285", "structure_Å": "Si1 0.00 0.00 0.46; Si2 0.26 -2.81 0.49; Si3 0.61 -5.61 0.46; Ru(s) -0.28 1.28 -1.56; Ru(s) 0.01 -1.46 -1.58; Ru(s) -2.33 -0.35 -0.65; Ru(s) 1.96 1.47 -0.10; Ru(s) 2.19 -1.23 -0.06; Ru(s) 0.31 -4.17 -1.58; Ru(s) -2.04 -3.05 -0.64; Ru(s) 2.49 -3.93 -0.06; Ru(s) 0.60 -6.91 -1.56; Ru(s) -1.74 -5.76 -0.65; Ru(s) 2.83 -6.62 -0.10"}, "doubts": ["Some of these results are doubtful; see the notes after them."], "notes_on_the_results": {"doubts": ["It has Si and Si 2.82 Å apart, well beyond a single bond, so they're neighbours with at most a weak bond, and parting them may be no more than a hop.", "In DFT 1 of its 2 starts didn't stay whole, and the lowest of those became Si2* + Si*, so this minimum may be a high and short-lived one, whose energy is no guide to how strongly the face binds it."]}, "run_times": ["a search for a fragment's poses with the learned potential PET-MAD (83 atoms): 404 s on 16 vCPUs (AMD EPYC).", "relaxations with a learned potential, and not DFT (83 atoms): 21 s on one shared H100.", "rev-vdW-DF2 relaxation of a slab, 3 runs (80 to 83 atoms): 45 to 105 s each on 16 vCPUs (AMD EPYC, Intel Xeon).", "rev-vdW-DF2 single point on a slab, with a search for lower electronic states, 3 runs (80 to 83 atoms): 29 to 1,956 s each on 16 vCPUs (AMD EPYC, Intel Xeon).", "r²SCAN+rVV10 single point on a slab, with a search for lower electronic states, 2 runs (80 to 83 atoms): 156 to 338 s each on 16 vCPUs (AMD EPYC, Intel Xeon).", "optB88-vdW single point on a slab, with a search for lower electronic states, 2 runs (80 to 83 atoms): 45 to 54 s each on 16 vCPUs (AMD EPYC).", "RPBE single point on a slab, with a search for lower electronic states, 2 runs (80 to 83 atoms): 37 to 53 s each on 16 vCPUs (AMD EPYC).", "rev-vdW-DF2 force constants of an adsorbate by finite differences in the DFT code (83 atoms): 634 s on 16 vCPUs (Intel Xeon)."]}